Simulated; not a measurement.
{"what": "Modifying a surface, as before an etch: O replaced by 2 F, on a rearranged form of bare monoclinic ZrO₂(001)", "coverage": "3 exchanges in the cell, which is 2.8 per nm², or 3/4 for each (1×1) cell of the unreconstructed face", "series": "The coverage changes, through 1, 3, 6, 9 and 12 in the cell.", "method": "Plane-wave PAW DFT in our DFT code, with a smooth cutoff centred on 570 eV, a Γ-centred 2×2 mesh, a dipole correction, and Gaussian smearing of 0.02 eV, extrapolated to zero. Slabs and gases were relaxed in r²SCAN+rVV10. RPBE, rev-vdW-DF2 and HSE06 are single points on the r²SCAN+rVV10 structures and lattice, and of those only rev-vdW-DF2 has dispersion. The cell keeps the untreated lattice, so a modified layer can be strained. Energies have no zero-point, thermal or spin–orbit terms, and none is a barrier. Each slab's energy had a search for lower electronic states, spin-polarised ones included (a lighter one in HSE06). Each gas is the lowest of a few shapes, in each functional's own lowest spin, which needn't be the measured ground state.", "starting_surface": "Zr₃₂O₆₄, over 107.3 Å². The slab was cut from the bulk crystal, with 4 trilayers, of which the lowest is held. Its back is bare and relaxed. All that, and any count in its name, describes the surface as it was first made. A further search with nothing added, on learned potentials and then in DFT, found a rearranged form, which is the start here. Its energy against the first, in eV a cell, is -0.31 in r²SCAN+rVV10, -0.10 in RPBE and -0.19 in rev-vdW-DF2. Back bonds broken: 2 Zr–O. New ones: 2 Zr–O. A real surface needn't have this form.", "search": "Basin hopping with short anneals, on the learned potentials PET-MAD-XS and PET-MAD-S (1.6), which have no spin, tried 6,607 structures, with the added atoms on the surface, in its bonds and beneath it. The lowest from a search that began on the surface as it was first made was a start and a candidate too. The lowest structures on like materials and with other added elements were also tried here, first on a learned potential. The surface's own atoms could move, but none was added or lost beyond the exchange, which fixes only the net composition. A structure didn't count if a molecule had come off, if two like added atoms had bonded, if one lay among the held atoms, or if it stood over 6 Å above the starting top. DFT calculated 18 of them and relaxed 17, with PET-MAD-S choosing the optimiser's steps. The lowest in this cell needn't be the real surface's form, nor one that it can reach.", "known_errors": "This surface's values haven't been checked against measurements. On elemental metals, r²SCAN+rVV10 overbound 14 measured adatoms by a mean 12% of their bonds (0.41 eV), and RPBE erred by 5%. Against nine measured enthalpies of reactions among main-group gases, the bare electronic energies were off by a mean 2% (0.16 eV) in r²SCAN+rVV10, 8% in RPBE, 5% in rev-vdW-DF2 and 2% in HSE06. Against four of tungsten's fluorides, which also lack spin–orbit coupling, r²SCAN+rVV10 overbound by a mean 7% (0.9 eV). Removal energies haven't been checked against measurements, and aren't etch rates. They can jump by several eV between coverages, with how well the hole heals. Of about 1,600 whose remaining atoms another calculation also reached, a fifth were over 10% lower with the rest in its lowest known form. RPBE's removal energies can be far below the others'. In one test each on Si, TiN and HfO₂, relaxing the slabs in RPBE at its own volume raised them by 1, 5 and 19% (up to 0.65 eV), which closed under a fifth of that difference. A second search, twice as hard and from another seed, ended over 0.05 eV a cell above or below the first in 3 of 78 plain overlayers, and in 33 of 76 rebuilt layers. Those 33 differed by a median 3% of the mean reaction energy (0.04 eV), and four by over 10%. On the same structures and one k-point, VASP differed from our DFT code by a mean 0.7% in both 173 reaction energies (0.01 eV) and 100 removal energies (0.03 eV).", "lowest_structure_in_r²SCAN+rVV10": "The added atoms lie on the surface, and break none of its back bonds.", "reaction_energies_eV (negative is downhill)": [{"reaction": "O(surface) + 2 HF(g) → 2 F(surface) + H₂O(g)", "mean_from_the_starting_surface": {"r²SCAN+rVV10": -2.84, "RPBE": -2.09, "rev-vdW-DF2": -2.53, "HSE06": -2.5}, "methods_on_its_sign": "they agree", "mean_from_1_to_3_in_the_cell": {"r²SCAN+rVV10": -2.73, "RPBE": -1.91, "rev-vdW-DF2": -2.38, "HSE06": -2.4}}, {"reaction": "O(surface) + F₂(g) → 2 F(surface) + 1/2 O₂(g)", "mean_from_the_starting_surface": {"r²SCAN+rVV10": -5.99, "RPBE": -5.13, "rev-vdW-DF2": -5.52, "HSE06": -5.7}, "methods_on_its_sign": "they agree"}], "taking_off_an_atom": {"about": "The energy to take one atom of the surface into the gas, alone or with ligands from within 5 Å. PET-MAD-S ranked up to 12 unlike atoms that have enough within that reach, mostly with only their own and the nearest others, and DFT relaxed what the easiest of those left behind. That had no further search, so each value is an upper bound on its reaction's energy in this cell. A lone atom was taken from a modified site. Bonds and moves are net changes, since a like atom can drop into the hole. Only these products were tried.", "from_this_surface": [{"leaves_as": "ZrF₄(g)", "its_unpaired_electrons_in_r²SCAN+rVV10": 0, "energy_eV": {"r²SCAN+rVV10": 6.55, "RPBE": 3.47, "rev-vdW-DF2": 5.58, "HSE06": 5.24}, "methods_on_the_sign": "they agree", "bonds_cut": {"Zr–O": 4, "Zr–F": 6}, "net_bonds_gained_by_the_rest": {"Zr–O": 1}, "its_ligands": "It had 2 of its 4 ligands, and took 2 from other atoms.", "atoms_tried": 7, "largest_move_of_the_rest_Å": 1.88}]}, "the_modified_layer": {"about": "All in r²SCAN+rVV10, as means over each group. For the surface's own atoms, two numbers are the values before and after the modification. Bonds are judged by distance. A back bond joins two of the starting surface's atoms, other than H and terminal groups, and counts as broken once it's 25% longer or another atom has gone into it. ICOHP (more negative for a stronger covalent bond, and not a bond energy) and the bond order ICOBI come from our DFT code's own, still provisional projection, and compare only between bonds of the same elements. Bader's charges are left out where their basins are in doubt. Löwdin's depend on the projection, and show only trends.", "added_atoms": [{"atoms": "6 F, bonded to 2 Zr", "height_over_those_Å": 1.03, "Bader_charge_e": -0.77, "Löwdin_charge_e": -0.48, "F–Zr": {"length_Å": 2.148, "range_Å": [2.06, 2.21], "ICOHP_eV": -3.56, "ICOBI": 0.39}}], "lowest_and_highest_added_atom_over_the_starting_top_Å": [-0.52, 0.25], "mean_distance_to_the_nearest_like_added_atom_Å": {"F": 2.53}, "the_surface's_atoms": [{"atoms": "1 Zr, bonded to 1 F of the added atoms", "rise_Å": 0.12, "Bader_charge_e": [2.61, 2.68], "change_of_Löwdin_charge_e": 0.09, "back_bonds_an_atom": {"before": 6.0, "kept": 6.0}, "kept_back_bonds": {"to": "O", "length_Å": [2.142, 2.215], "ICOHP_eV": [-4.59, -4.04], "ICOBI": [0.614, 0.548]}}, {"atoms": "4 Zr, bonded to 2 F of the added atoms", "rise_Å": 0.02, "Bader_charge_e": [2.61, 2.7], "change_of_Löwdin_charge_e": 0.09, "back_bonds_an_atom": {"before": 5.2, "kept": 4.2, "lost_in_the_exchange": 1.0}, "kept_back_bonds": {"to": "O", "length_Å": [2.108, 2.109], "ICOHP_eV": [-4.62, -4.74], "ICOBI": [0.627, 0.653]}}, {"atoms": "1 Zr, bonded to 3 F of the added atoms", "rise_Å": -0.03, "Bader_charge_e": [2.63, 2.77], "change_of_Löwdin_charge_e": 0.17, "back_bonds_an_atom": {"before": 6.0, "kept": 4.0, "lost_in_the_exchange": 2.0}, "kept_back_bonds": {"to": "O", "length_Å": [2.187, 2.129], "ICOHP_eV": [-3.63, -4.3], "ICOBI": [0.461, 0.564]}}], "broken_back_bonds_in_the_cell": 0}, "levels_eV": {"about": "The edges are the highest filled and lowest empty levels on the mesh, from the vacuum over the top face. The whole slab's are often states of its untreated back, so the upper half's take only levels with a third or more of their weight above about the starting slab's middle, and can jump by 1 eV or more as a level crosses that share. They are a thin slab's, which may be surface states, and aren't the bulk's ionisation energy or electron affinity.", "edges": {"r²SCAN+rVV10": {"before": {"whole_slab": [-7.68, -3.7], "upper_half": [-8.02, -3.51]}, "after": {"whole_slab": [-7.73, -3.74], "upper_half": [-8.0, -3.49]}}, "HSE06": {"before": {"whole_slab": [-8.43, -3.37], "upper_half": [-8.76, -3.16]}, "after": {"whole_slab": [-8.47, -3.4], "upper_half": [-8.74, -3.13]}}}, "rise_of_the_vacuum_level_over_the_held_atoms'_potential": {"r²SCAN+rVV10": 0.04, "RPBE": 0.06, "rev-vdW-DF2": 0.04, "HSE06": 0.03}}, "other_structures": {"others_that_r²SCAN+rVV10_relaxed_to_within_0.01_to_0.2_eV_a_cell": 3}, "structure": {"about": "Relaxed in r²SCAN+rVV10, in Cartesian Å, and without its 56 deepest atoms.", "cell": [[10.255, 0.0, 0.0], [0.0, 10.464, 0.0], [0.0, 0.0, 29.0]], "added": ["F 7.97 9.44 12.32", "F 2.76 4.10 12.23", "F 7.87 4.02 12.19", "F 7.93 1.49 12.00", "F 0.30 4.22 11.58", "F 5.44 4.23 11.55"], "others": ["O 2.71 6.89 11.99", "O 2.70 1.36 11.97", "O 7.72 6.78 11.97", "O 5.33 9.43 11.82", "O 0.54 9.47 11.68", "Zr 9.24 0.05 11.10", "Zr 3.81 5.55 11.08", "Zr 8.89 5.54 11.07", "Zr 4.03 0.24 11.05", "Zr 6.70 8.23 11.00", "Zr 1.80 2.76 10.86", "Zr 1.60 8.04 10.80", "Zr 6.90 2.85 10.73", "O 0.12 1.62 10.45", "O 5.22 6.86 10.43", "O 5.30 1.64 10.40", "O 0.07 6.80 10.38", "O 3.15 9.21 9.88", "O 8.37 9.19 9.80", "O 3.24 3.97 9.76", "O 8.36 3.97 9.73", "O 7.96 1.33 9.44", "O 2.84 6.51 9.40", "O 2.87 1.34 9.37", "O 7.97 6.49 9.37", "O 5.93 8.97 9.08", "O 6.00 3.66 8.99", "O 0.88 3.61 8.98", "O 0.81 8.86 8.93", "Zr 4.43 7.65 8.54", "Zr 9.54 2.42 8.53", "Zr 9.49 7.61 8.48", "Zr 4.39 2.44 8.47", "Zr 7.24 10.25 8.15", "Zr 2.10 10.23 8.15", "Zr 2.10 4.98 8.11", "Zr 7.25 5.00 8.07"]}, "run_times": ["r²SCAN+rVV10 relaxation of the starting surface in our DFT code, with other functionals' single points, 2 runs (96 atoms): 742 to 1,550 s each on 16 vCPUs (Intel Xeon).", "r²SCAN+rVV10 relaxations of a gas in our DFT code, with other functionals' single points, 5 runs (2 to 5 atoms): 143 to 1,851 s each on 8 vCPUs (AMD EPYC, Intel Xeon).", "r²SCAN+rVV10 relaxations with the treatment undone, in our DFT code (96 atoms): 419 s on 16 vCPUs (Intel Xeon).", "HSE06 single points in our DFT code, from r²SCAN+rVV10's states (96 atoms): 938 s on 32 vCPUs (Intel Xeon).", "basin hopping on the learned potentials PET-MAD-XS and PET-MAD-S (1.6), 3 runs (99 atoms): 1,119 to 1,431 s each on 16 vCPUs (AMD EPYC).", "r²SCAN+rVV10 relaxations of a coverage's candidates in our DFT code, with other functionals' single points (99 atoms): 1,954 s on 16 vCPUs (Intel Xeon).", "relaxations with a learned potential, and not DFT, 3 runs (99 atoms): 2 s each on one shared H100.", "r²SCAN+rVV10 relaxations of the surfaces that products leave behind, in our DFT code, with other functionals' single points (94 atoms): 1,122 s on 16 vCPUs (Intel Xeon).", "HSE06 single points in our DFT code, from r²SCAN+rVV10's states (99 atoms): 61 s on one H100."]}